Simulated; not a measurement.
{"formula": "CePdTl", "space_group": "P-62m", "property": "a calculation that gave no result", "of": {"calculation": "a metal's optical spectrum", "settings": {"wavelength": 633, "thickness": 10, "windows": true}}, "method": {"name": "a metal's optical spectrum, for the crystal as relaxed in r²SCAN", "program": "dft"}, "notes": ["The remaining notes are on the crystal's structure and ground state.", "r²SCAN leaves the 4f electron of trivalent Ce at the Fermi level, which can make an insulator a metal. A partly filled 4f shell has several states in r²SCAN, and a calculation can end in one that is up to 0.1 eV per atom above the lowest.", "r²SCAN can give a metal moments that are too large, or that the real one lacks, and can choose the wrong order."], "caution": "The crystal's structure or ground state is in some doubt; see the notes after the results.", "structure": {"cell": {"a": 7.914, "c": 3.966}, "sites": [["Ce", "3f", 0.4079, 0, 0], ["Pd", "1a", 0, 0, 0], ["Pd", "2d", "1/3", "2/3", 0.5], ["Tl", "3g", 0.7401, 0, 0.5]], "relaxed_in": "r²SCAN", "starting_structure": "a measured one from the Crystallography Open Database"}, "ground_state": {"method": "r²SCAN", "program": "dft", "energy_above_hull_meV_per_atom": 0, "magnetic_order": "antiferromagnetic", "kind_of_order_is_decided_in_this_method": false}, "notes_on_the_results": {"notes": ["The electrons settled in another state when the spectrum was calculated.", "The remaining notes are on the crystal's structure and ground state.", "Learned potentials relaxed some other structures of this formula and put them higher, and DFT didn't calculate them, so one may still be lower.", "The magnetic order is undecided, since the lowest states are too close to rank with confidence.", "Spin–orbit coupling takes the ground state's density of states at the Fermi level from 0.86 to 1.25 per eV per atom. So large a change may come from a sharp peak, and is then unreliable."]}, "run_times": {"this_calculation": ["r²SCAN single point with independent-particle optics (18 atoms, 7×7×7 k-mesh, 222 empty bands, spin-polarised): 2.3 h on 16 vCPUs (AMD EPYC)."]}}